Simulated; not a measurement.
{"formula": "BaSrMgAsP", "space_group": "Cmc2_1", "property": "surface energy and band edges", "of": {"face": "(0 2 1)", "terminations": ["half a plane of BaSrAs, with As at 1.49 Å beneath it as cut", "half a plane of BaSrAs, with SrP at 2.03 Å beneath it as cut"]}, "method": {"name": "r²SCAN+rVV10 on a slab, with HSE06 for the band edges that are marked so", "program": "dft", "known_error": "We haven't tested such a face's values against measurement."}, "notes": ["The surface stress is rough: in our test on one face of a metal, it went from 0.8 to 1.9 N/m with the mesh and the thickness.", "The cut leaves half of one plane on each side, and a face that ends in a whole plane can have very different values.", "The slab's two sides differ, so its energy and stress are their means, and any pair of numbers is in the order of the terminations.", "The slab is bare and stoichiometric. A learned potential (PET-OMat) chose its cut and starting positions, from which r²SCAN+rVV10 relaxed it, with its middle held. A reconstruction may have been missed.", "The remaining notes are on the crystal's structure and ground state.", "The gap in r²SCAN+rVV10 is typically 20 to 30% too narrow, by our tests."], "caution": "Some of these results are doubtful; see the notes after them.", "structure": {"cell": {"a": 4.463, "b": 17.176, "c": 7.645}, "sites": [["Ba", "4a", 0, 0.2064, 0], ["Sr", "4a", 0, 0.0351, 0.3307], ["Mg", "4a", 0, 0.4073, 0.1768], ["As", "4a", 0, 0.442, 0.5344], ["P", "4a", 0, 0.1624, 0.5974]], "relaxed_in": "r²SCAN+rVV10", "starting_structure": "a calculated one from the Open Quantum Materials Database", "slab": {"atoms": 80, "thickness_A": 22.8, "surface_cell": {"a": 4.46, "b": 23.0, "gamma": 90.0}}}, "values": {"mean_surface_energy_J_per_m2": 0.94, "ionisation_energy_eV": null, "electron_affinity_eV": null, "mean_tensile_surface_stress_averaged_over_directions_N_per_m": 0.1, "outer_atoms_move_out_from_slab_middle_A": [{"As": -0.17, "Ba": -0.25, "Sr": 0.01}, {"As": -0.08, "Ba": -0.7, "Sr": -0.1}]}, "ground_state": {"method": "r²SCAN+rVV10", "program": "dft", "energy_above_hull_meV_per_atom": 0, "magnetic_order": "none"}, "notes_on_the_results": {"notes": ["Once relaxed, the slab seems to have an electric field inside, which tilts its levels from one face to the other. So its levels are unreliable, and aren't given as values.", "Relaxing moves Ba atoms by up to 1.2 Å, so the values are of a face that has rearranged, and may no longer end as it was cut.", "The slab has next to no gap, because its faces have states of their own or charge passes between them. Moments or a larger reconstruction could open a gap and lower the energy.", "The cut breaks 3.9 Ba–As (3.40 Å), 3.9 Sr–As (3.20 Å), 2.9 Ba–P (3.17 to 3.26 Å), 1.9 Mg–As (2.80 to 2.81 Å) and 1.0 Sr–P (2.99 Å) bonds per nm², for the two new faces together.", "Another cut of this face, which the learned potential puts about as low or lower, wasn't calculated to the end or failed a check."]}, "run_times": {"this_property": ["The learned potential PET-OMat, first guess at the structure, which DFT may not use (10 atoms): 9 s on 4 vCPUs (AMD EPYC).", "The learned potential PET-OMat, screening and relaxations of candidate slabs, 5 runs (at most 128 atoms): from 28 s (1 face) to 3.9 min (13 faces) on 16 vCPUs, summing to 7.0 min.", "r²SCAN+rVV10 relaxation in a fixed cell, 7 runs (cell with vacuum): from 17 s (20 atoms, 12 k-points, 5 steps) to 7.9 min (80 atoms, 18 k-points, 7 steps) on 16 vCPUs (AMD EPYC), summing to 16 min.", "r²SCAN+rVV10 single point, 6 runs: from 10 s (10 atoms, 60 k-points) to 25 s (20 atoms, 15 k-points, cell with vacuum) on 4 vCPUs, summing to 1.7 min.", "r²SCAN+rVV10 single point, 21 runs: from 10 s (20 atoms, 36 k-points) to 4.9 min (80 atoms, 39 k-points, cell with vacuum) on 16 vCPUs (AMD EPYC), summing to 31 min.", "r²SCAN+rVV10 single point with band energies, 3 runs (cell with vacuum): from 53 s (30 atoms, 15 k-points, bands at 26 k-points) to 6.8 min (80 atoms, 39 k-points, bands at 15 k-points) on 16 vCPUs (AMD EPYC), summing to 11 min.", "r²SCAN+rVV10 single point with band energies, 2 runs (10 atoms, bands at 1 k-point): 8 s (36 k-points) and 10 s (48 k-points) on 4 vCPUs (Intel Xeon).", "HSE06 single point with band energies (10 atoms, 48 k-points, bands at 1 k-point): 34 s on 16 vCPUs (AMD EPYC).", "HSE06 single point, 3 runs (cell with vacuum): from 31 s (20 atoms, 6 k-points) to 4.6 min (60 atoms, 5 k-points) on 16 vCPUs (AMD EPYC), summing to 7.9 min.", "Together these used 20 vCPU-hours.", "These runs were for 6 cuts of its faces together."]}}